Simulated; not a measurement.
{"formula": "Ba6Cu2Zn", "space_group": "Immm", "property": "electric field gradients and quadrupole couplings", "method": {"name": "r²SCAN", "program": "dft", "known_error": "These runs use the DFT code's usual PAW data, as the ground state did."}, "notes": ["The gradients are for atoms at rest. Vzz is the tensor's principal value of largest size. A coupling is the size of eQVzz/h, for the isotope's tabulated quadrupole moment Q (Stone, IAEA, INDC(NDS)-0833, 2021). A site's number counts its element's sites in the structure's order.", "The gradients are those of the magnetic state, whose order, uneven filling of the orbitals or slight distortion can give a site a gradient or an asymmetry that the structure's symmetry forbids. Where it makes a site's atoms differ, the largest is given. An NQR line leaves out the hyperfine field of that order, which would split it.", "The remaining notes are on the crystal's structure and ground state.", "r²SCAN can give a metal moments that are too large, or that the real one lacks, and can choose the wrong order."], "caution": "Some of these results are doubtful; see the notes after them.", "values": {"sites": {"Ba1": {"Vzz_1e21_V_per_m2": 2.77, "asymmetry": 0.59, "isotope": "137Ba", "quadrupole_coupling_size_MHz": 15.8, "highest_NQR_line_MHz": 8.34}, "Ba2": {"Vzz_1e21_V_per_m2": 5.37, "asymmetry": 0.68, "isotope": "137Ba", "quadrupole_coupling_size_MHz": 30.6, "highest_NQR_line_MHz": 16.5}, "Ba3": {"Vzz_1e21_V_per_m2": -5.87, "asymmetry": 0.39, "isotope": "137Ba", "quadrupole_coupling_size_MHz": 33.5, "highest_NQR_line_MHz": 17.2}, "Cu1": {"Vzz_1e21_V_per_m2": -0.45, "asymmetry": 0.96, "Vzz_axis": "along b", "isotope": "63Cu", "quadrupole_coupling_size_MHz": 2.42, "highest_NQR_line_MHz": 1.38}, "Cu2": {"Vzz_1e21_V_per_m2": 3.04, "asymmetry": 0.21, "Vzz_axis": "along b", "isotope": "63Cu", "quadrupole_coupling_size_MHz": 16.2, "highest_NQR_line_MHz": 8.15}, "Zn1": {"Vzz_1e21_V_per_m2": 3.9, "asymmetry": 0.22, "isotope": "67Zn", "quadrupole_coupling_size_MHz": 11.5, "highest_NQR_line_MHz": 3.42}, "Zn2": {"Vzz_1e21_V_per_m2": 2.13, "asymmetry": 0.47, "isotope": "67Zn", "quadrupole_coupling_size_MHz": 6.29, "highest_NQR_line_MHz": 1.81}}}, "structure": {"cell": {"a": 11.71, "b": 10.848, "c": 11.711}, "sites": [["Ba", "8l", 0, 0.18, 0.1647], ["Ba", "8m", 0.3242, 0, 0.2452], ["Ba", "8n", 0.3317, 0.2738, 0], ["Cu", "4e", 0.1725, 0, 0], ["Cu", "4i", 0, 0, 0.3969], ["Zn", "2b", 0, 0.5, 0.5], ["Zn", "2d", 0.5, 0, 0.5]], "relaxed_in": "r²SCAN", "starting_structure": "a guess, made by putting other elements into a known structure and scaling its cell"}, "ground_state": {"method": "r²SCAN", "program": "dft", "energy_above_hull_meV_per_atom": null, "magnetic_order": "ferrimagnetic"}, "notes_on_the_results": {"notes": ["At Cu1, a coarser mesh of k-points changes the gradient by 16%.", "At Ba1, Ba2, Ba3, Zn1 and Zn2, a coarser mesh of k-points may change the gradient by up to a quarter, or by 0.04 × 10²¹ V/m² where it is small.", "Where the asymmetry is near 1, Vzz's sign and axis say little.", "The remaining notes are on the crystal's structure and ground state.", "We don't give the energy above the hull, which is in doubt."]}, "run_times": {"this_property": ["r²SCAN single point with electric field gradients (18 atoms, 256 k-points, spin-polarised): 4.6 min on 16 vCPUs (Intel Xeon).", "r²SCAN single point with electric field gradients on a coarser k-mesh as a check (18 atoms, 5×5×5 k-mesh, spin-polarised): 3.5 min on 16 vCPUs (Intel Xeon).", "Together these used 2.2 vCPU-hours."]}}